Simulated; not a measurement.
{"subject": "Segregation of Al as an interstitial to the (11-21) twin boundary of TaN (WC type)", "series": ["Guests as interstitials at the (11-21) twin boundary of TaN (WC type), in which the guest changes", "Al as an interstitial at the grain boundaries of TaN (WC type), in which the boundary changes"], "method": "Plane-wave PAW r²SCAN, at a cutoff of 510 eV, with no spin–orbit coupling, zero-point energy or entropy. The periodic cell has 176 sites and one guest for every 0.66 nm² of the boundary, 8.2 Å from its images. Its size is fixed, and its second boundary, whose atoms are held, is 14.7 Å away. The learned potential PET-MAD proposed forms at the boundary from 66 starts. r²SCAN relaxed 7 of those forms, mostly the likeliest to be lowest. The perfect crystal, in a cell of 128 sites, was searched likewise. The potential also started the guest on the host's sites, with that atom pushed into a hole or onto the face, and in further holes. Forms that DFT found lower from those are included. Throughout, the perfect crystal included, the guest is an added atom. It may prefer another sort of site, which isn't compared here. A guest beside a vacancy wasn't tried, and a large one may lie lower there. Relaxations ran to 0.015 eV/Å, looser than the program's default, on 6 k-points with a Gaussian smearing of 0.25 eV. Each energy is a single point on 31 k-points, at a smearing of 0.15 eV, with a search for lower electronic states, extrapolated to no smearing. In those the program solves a few k-points and interpolates to the rest, which isn't its default, and the search's trials take a coarser mesh. The other cells' meshes are about as dense. The other methods are such single points on r²SCAN's lowest structures, scaled to their own volume of TaN: PBEsol (480 eV, lengths × 0.9954) and RPBE (480 eV, lengths × 1.0098). Neighbours are an element's atoms up to 1.25 times as far as its nearest. A Bader charge is left out where the program warned that the basins are ill-defined. A segregation energy is a form's energy less that of the guest's lowest form in the perfect crystal, so a negative one means that the boundary binds it. The perfect crystal's lowest form was also relaxed in r²SCAN in a cell of 432 sites. That changes its lowest energy by -0.43 eV in r²SCAN, and the segregation energies count from there. PBEsol and RPBE take r²SCAN's change. Whether the guest would dissolve or precipitate isn't tested.", "known_errors": "In our tests on 6 cases in conducting compounds, twice the area moved the lowest segregation energy by 0.03 eV on average (3% of the mean size, and at most 0.05 eV), and the change in the work of separation by 0.02 eV on average (2% of the mean size, and at most 0.03 eV). Harder searches on other potentials found a form over 0.05 eV lower, in the bulk or at the boundary, in 1 of 20 random cases, and on the faces in 1 of 20. The wider cells were of NiAl, RuAl and TiN, the searches were in those, ZrN and TaN, and neither had a silicide or an antisite. An added guest in a conducting compound has many forms. ", "lab_check": "Too few measurements could be compared to pass or fail our segregation energies in conducting compounds. Against the only one, a loosely measured free energy in NiAl, r²SCAN bound the guest too strongly, by 438% of the measured size.", "clean_boundary": {"method": "r²SCAN", "crystal": "WC type", "disorientation_deg": 78.97, "energy_J_m2": 2.446, "excess_volume_A": 0.28, "work_of_separation_J_m2": 4.79, "roomiest_hole_radius_A": 1.85, "roomiest_hole_radius_in_the_bulk_A": 1.84, "repeat_in_coincidence_cells": 1, "found_by": "A search of 649 trials on interatomic potentials, ranked by the learned PET-MAD, varied the grains' slide, the boundary's number of atoms and its repeat, at the crystal's composition. r²SCAN relaxed the lowest candidates, and this is the lowest of those that ended soundly, or the simplest that ties with it."}, "in_the_perfect_crystal": [{"form": "interstitial", "r²SCAN": {"nearest_site_of_the_clean_cell_A": 1.69, "guest_to_neighbours_A": {"N": [1.8, 1.8, 1.8], "Ta": [2.38, 2.38, 2.38, 2.38, 2.38, 2.38]}, "guest_Voronoi_volume_A3": 8.1, "largest_move_of_the_host_A": 0.15, "guest_Bader_charge_e": 1.55, "guest_Hirshfeld_moment_muB": 0.0}, "PBEsol": {"guest_Hirshfeld_moment_muB": 0.0}, "RPBE": {"guest_Hirshfeld_moment_muB": 0.0}}], "at_the_boundary": [{"form": "near a site of Ta, whose atom it has pushed into a hole, 0.7 Å from the plane", "such_places_per_nm2": 12.15, "r²SCAN": {"site_without_the_guest": {"neighbours": "5 N at a mean 2.23 Å and 7 Ta at a mean 2.96 Å", "Voronoi_volume_A3": 11.6}, "guest_to_the_pushed_atom_A": 2.54, "guest_off_that_site_A": 0.93, "guest_to_neighbours_A": {"N": [1.8, 1.89]}, "guest_Voronoi_volume_A3": 12.2, "largest_move_of_the_host_but_for_the_pushed_atom_A": 0.89, "guest_Bader_charge_e": 1.75, "guest_Hirshfeld_moment_muB": 0.0, "segregation_energy_eV": -5.71}, "PBEsol": {"guest_Hirshfeld_moment_muB": 0.0}, "RPBE": {"guest_Hirshfeld_moment_muB": 0.0}}, {"form": "interstitial, 0.4 Å from the plane", "such_places_per_nm2": 12.15, "r²SCAN": {"nearest_site_of_the_clean_cell_A": 1.35, "guest_to_neighbours_A": {"N": [1.75, 1.92, 2.02]}, "guest_Voronoi_volume_A3": 10.9, "largest_move_of_the_host_A": 1.1, "guest_Bader_charge_e": 2.3, "guest_Hirshfeld_moment_muB": 0.0, "segregation_energy_eV": -5.44}}, {"form": "near a site of N, whose atom it has pushed into a hole, 1.0 Å from the plane", "such_places_per_nm2": 12.15, "r²SCAN": {"site_without_the_guest": {"neighbours": "5 Ta at a mean 2.20 Å and 8 N at a mean 2.96 Å", "Voronoi_volume_A3": 11.6}, "guest_to_the_pushed_atom_A": 1.81, "guest_off_that_site_A": 0.98, "guest_to_neighbours_A": {"N": [1.81, 1.92]}, "guest_Voronoi_volume_A3": 11.7, "largest_move_of_the_host_but_for_the_pushed_atom_A": 0.94, "guest_Bader_charge_e": 1.53, "guest_Hirshfeld_moment_muB": 0.0, "segregation_energy_eV": -5.09}}, {"form": "interstitial, 0.4 Å from the plane", "such_places_per_nm2": 12.15, "r²SCAN": {"nearest_site_of_the_clean_cell_A": 1.48, "guest_to_neighbours_A": {"N": [1.79, 1.85], "Ta": [2.44, 2.46, 2.72, 2.87, 2.97, 3.01]}, "guest_Voronoi_volume_A3": 11.4, "largest_move_of_the_host_A": 0.94, "guest_Bader_charge_e": 2.21, "guest_Hirshfeld_moment_muB": 0.0, "segregation_energy_eV": -4.98}}, {"form": "interstitial, 1.0 Å from the plane", "such_places_per_nm2": 12.15, "r²SCAN": {"nearest_site_of_the_clean_cell_A": 1.32, "guest_to_neighbours_A": {"N": [1.74, 1.84]}, "guest_Voronoi_volume_A3": 10.5, "largest_move_of_the_host_A": 0.92, "guest_Hirshfeld_moment_muB": 0.0, "segregation_energy_eV": -4.83}}], "lowest_form": {"segregation_energy_eV": {"r²SCAN": -5.71, "PBEsol": -5.91, "RPBE": -5.9}, "agreement": "The methods agree on the sign. In r²SCAN, PBEsol and RPBE the boundary binds the guest. They span 0.20 eV, or 3% of the largest."}, "cohesion": {"method": "The cell is parted at a weak cut, though not the weakest, by 13 Å of vacuum, with a dipole correction, and relaxed. The change in the work of separation is the guest's energy on the faces less that in its lowest form at the boundary (Rice and Wang's measure), so a positive one strengthens it and a negative one embrittles it. This is ideal brittle parting, with no plasticity, and it matters only as far as the guest gathers there. r²SCAN relaxed 5 of the potential's forms on the faces.", "lab_check": "Too few measurements could be compared to pass or fail our changes to cohesion in conducting compounds. r²SCAN had the right sign for 0 of 2 guests that mechanical tests find to strengthen NiAl's boundaries, or for 2 of 2 with the guest left where the cut finds it. No other compound was checked.", "doubts": ["Some of these results are doubtful; see the notes after them."], "with_the_guest_in_its_lowest_form_on_or_just_under_either_face": {"form": "added, 1.2 Å beyond the outermost plane of a face that ends in Ta", "r²SCAN": {"guest_to_neighbours_A": {"N": [2.09], "Ta": [2.73, 2.77, 2.89, 2.89]}, "largest_move_of_the_host_A": 0.09, "guest_Bader_charge_e": 0.38, "guest_Hirshfeld_moment_muB": 0.02, "change_in_work_function_eV": 0.56, "segregation_energy_eV": -10.06}, "PBEsol": {"guest_Hirshfeld_moment_muB": 0.0}, "RPBE": {"guest_Hirshfeld_moment_muB": 0.0}, "change_in_work_of_separation_eV_per_guest": {"r²SCAN": -4.35, "PBEsol": -4.02, "RPBE": -3.74}, "at_this_coverage": {"r²SCAN": {"J_m2": -1.06, "percent_of_the_clean_work": -22.1}}, "agreement": "The methods agree on the sign. In r²SCAN, PBEsol and RPBE it lowers the work of this parting, which may not be the easiest. They span 0.61 eV, or 14% of the largest."}, "with_the_guest_left_where_that_cut_finds_it": {"form": "added, 0.7 Å beyond the outermost plane of a face that ends in Ta", "r²SCAN": {"guest_to_neighbours_A": {"N": [1.94]}, "largest_move_of_the_host_A": 1.78, "guest_Bader_charge_e": 0.88, "guest_Hirshfeld_moment_muB": 0.07, "change_in_work_function_eV": 0.31, "segregation_energy_eV": -9.02}, "PBEsol": {"guest_Hirshfeld_moment_muB": 0.0}, "RPBE": {"guest_Hirshfeld_moment_muB": 0.03}, "change_in_work_of_separation_eV_per_guest": {"r²SCAN": -3.31, "PBEsol": -2.77, "RPBE": -2.79}, "at_this_coverage": {"r²SCAN": {"J_m2": -0.81, "percent_of_the_clean_work": -16.8}}, "agreement": "The methods agree on the sign. In r²SCAN, PBEsol and RPBE it lowers the work of this parting, which isn't the easiest. They span 0.54 eV, or 16% of the largest."}, "notes_on_the_results": {"doubts": ["In r²SCAN, on the faces, the cell without the guest is magnetic, which may be an artefact."]}}, "structure": {"about": "The lowest form at the boundary, relaxed in r²SCAN, in Å, from the guest outwards. The boundary is normal to z.", "cell": [[5.086, 6.474, 0.0], [-5.086, 6.474, 0.0], [0.0, 0.0, 29.35]], "atoms": "Al 0.00 0.00 0.00; N 0.98 -1.14 -0.98; N -1.59 -0.57 0.83; Ta -0.56 2.32 0.88; N 1.19 -0.99 2.24; Ta 2.05 0.96 1.58; Ta 0.05 -0.39 -2.75; Ta -2.47 0.27 -1.32; N 0.92 1.60 -2.21; Ta 2.55 0.29 -1.45; Ta -0.45 -2.45 1.65; Ta -0.51 0.18 2.94; N -1.67 2.35 -0.86; N -1.64 -1.68 -2.08; Ta 0.05 -3.00 -1.43; N 1.36 2.97 0.96; Ta 2.52 -2.30 -0.16; Ta -2.46 -2.41 -0.14; N 3.43 -0.31 0.46; N -1.53 1.99 2.52; Ta -3.09 0.79 1.68; Ta 0.05 3.49 -1.56; N 1.03 -3.62 0.73; N -1.65 0.88 -3.36; N 1.19 1.54 3.57; N -1.33 -1.73 3.59; N 0.90 -2.36 -3.41; N 3.44 -1.67 -2.10; N -4.22 -1.03 -0.76; Ta 0.06 2.16 -4.08; Ta 2.11 -2.99 2.84; N -1.66 -4.23 -0.89; Ta -2.49 2.83 -2.73; N -3.83 -0.96 2.50; Ta 2.05 -0.42 4.19; Ta 2.60 2.83 -2.78; N 0.90 0.21 -4.71; Ta -2.48 -1.06 -4.02; N 3.45 0.87 -3.40; Ta 2.59 -1.07 -4.05; Ta -0.06 4.83 1.10; Ta 2.06 3.50 2.91; N -1.34 -4.26 2.37; Ta -0.52 2.83 4.20; N -1.32 0.85 4.90; Ta -3.02 -0.43 4.30; N 0.90 -4.94 -2.04; N 3.73 -1.67 3.59; N 0.91 4.14 -3.43; Ta 4.61 0.28 2.98; Ta -0.05 -5.52 -0.13; N 1.22 -2.37 4.85; Ta 0.05 -1.74 -5.35; Ta -0.48 -3.66 4.25; Ta -0.48 -1.10 5.54; N -1.64 -3.01 -4.70; Ta 0.06 -4.31 -4.04; N -1.65 3.46 -4.70; Ta -2.50 1.50 -5.34; Ta 2.60 1.50 -5.36; N 3.73 0.86 4.90; N 1.19 -4.93 3.61; N -1.65 -0.45 -5.99; Ta 2.04 2.15 5.52; N -4.19 0.22 -4.68; N 1.21 0.20 6.17; N 1.20 4.09 4.89; Ta 0.06 6.08 -2.72; Ta -3.03 2.16 5.53; N 0.90 2.79 -6.01; Ta 0.04 0.83 -6.65; N 3.44 -0.45 -6.00; Ta -0.48 1.48 6.83; N -1.33 -3.04 6.19; N 0.89 -3.69 -5.99; Ta 0.05 4.74 -5.35; N -1.33 3.43 6.17; N -3.88 0.21 6.20; Ta 2.06 -1.75 6.82; N 0.89 -1.12 -7.30; Ta -2.50 -2.40 -6.64; Ta 2.59 -2.41 -6.65; N -1.33 -0.47 7.49; Ta -3.03 -1.76 6.84; Ta -0.50 5.38 5.53; N -1.65 2.12 -7.30; N 1.21 2.77 7.48; Ta -2.50 0.17 -7.94; Ta 2.59 0.16 -7.95; N 3.75 -0.47 7.48; Ta 2.06 0.82 8.13; N 1.21 -3.70 7.48; Ta -0.49 -4.99 6.84; N -4.19 -1.12 -7.30; Ta -0.48 -2.42 8.13; Ta 0.04 -3.07 -7.95; Ta 0.04 3.40 -7.95; N -1.65 -4.35 -7.30; Ta -3.02 0.82 8.13; Ta 0.05 -5.64 -6.65; N 0.89 1.45 -8.60; N -1.65 -1.79 -8.59; N 1.22 -1.13 8.78; Ta -0.48 4.05 8.13; N -1.33 2.10 8.78; Ta 0.04 -0.50 -9.25; N 3.43 -1.79 -8.60; Ta -0.48 0.15 9.43; N -3.87 -1.13 8.78; N -1.33 -4.37 8.78; Ta -2.50 2.73 -9.25; Ta 2.58 2.73 -9.25; N 0.89 -5.03 -8.59; N -1.66 0.78 -9.89; Ta 2.07 -3.08 9.43; N 0.88 -2.46 -9.89; Ta 2.07 3.39 9.43; N 1.22 1.44 10.08; N -1.32 -1.80 10.08; Ta 4.61 0.15 9.43; N 3.42 0.78 -9.89; N 0.88 4.02 -9.89; Ta 0.04 2.07 -10.54; N -3.87 1.44 10.08; Ta -2.51 -1.16 -10.54; Ta 2.58 -1.16 -10.54; Ta 2.07 -0.51 10.73; Ta 0.04 5.97 -9.25; Ta -0.47 2.72 10.73; Ta -3.02 -0.51 10.73; N -1.32 4.67 10.08; N 0.87 0.11 -11.20; Ta -0.47 -3.75 10.73; Ta 0.04 -4.40 -10.54; N -1.32 0.77 11.37; N 1.23 -2.46 11.37; N -1.67 -3.12 -11.20; N -1.67 3.35 -11.20; N -4.21 0.11 -11.20; N 3.77 0.77 11.37; Ta 0.03 -1.84 -11.87; Ta -0.47 -1.17 12.02; N 1.23 4.01 11.38; Ta -2.52 1.39 -11.87; Ta 2.57 1.39 -11.87; Ta 2.07 2.07 12.02; N -1.67 -0.61 -12.41; Ta -3.01 2.07 12.02; N 0.87 2.63 -12.41; Ta 0.03 4.63 -11.87; N 1.23 0.11 12.69; N 3.41 -0.61 -12.41; N 0.87 -3.84 -12.41; Ta -0.03 0.73 -13.10; N -1.31 -3.13 12.69; Ta -0.47 5.30 12.02; N -1.31 3.34 12.69; N -3.85 0.11 12.69; Ta -0.46 1.39 13.35; Ta 2.52 -2.50 -13.10; Ta -2.57 -2.50 -13.10; Ta 2.08 -1.85 13.35; Ta -3.00 -1.85 13.35; N -1.30 -0.61 13.89; N 1.05 -1.23 -13.93; N -1.49 2.01 -13.93; N 1.24 2.63 13.89; Ta -0.46 -5.08 13.35; Ta -0.03 -5.74 -13.10; N 3.78 -0.61 13.89; N 1.24 -3.84 13.89; N -4.03 -1.23 -13.93; N -1.49 -4.47 -13.93; Ta 2.14 0.73 14.58; Ta -0.41 -2.50 14.58; Ta -2.95 0.73 14.58; Ta -0.41 3.97 14.58"}, "run_times": ["relaxations with the learned potential PET-MAD, which propose the guest's sites, 4 runs (128 to 176 atoms): 216 to 731 s each on 16 vCPUs (AMD EPYC, Intel Xeon).", "r²SCAN relaxation, 3 runs (128 to 129 atoms): 194 to 341 s each on 8 vCPUs (AMD EPYC, Intel Xeon).", "r²SCAN single point, with a search for lower electronic states, in the DFT code, 3 runs (128 to 176 atoms): 44 to 211 s each on one H200.", "r²SCAN single point, with a search for lower electronic states, in the DFT code, 6 runs (128 to 177 atoms): 491 to 2,166 s each on 16 vCPUs (AMD EPYC, Intel Xeon).", "PBEsol stresses of the perfect crystal, for its lattice, in the DFT code (2 atoms): 7 s on 16 vCPUs (AMD EPYC).", "PBEsol single point, with a search for lower electronic states, in the DFT code (129 atoms): 583 s on 16 vCPUs (AMD EPYC 9755).", "PBEsol single point, with a search for lower electronic states, in the DFT code, 3 runs (128 to 176 atoms): 30 to 56 s each on one H200.", "RPBE stresses of the perfect crystal, for its lattice, in the DFT code (2 atoms): 10 s on 16 vCPUs (AMD EPYC).", "RPBE single point, with a search for lower electronic states, in the DFT code (129 atoms): 305 s on 16 vCPUs (Intel Xeon).", "RPBE single point, with a search for lower electronic states, in the DFT code, 2 runs (128 to 176 atoms): 25 to 75 s each on one H200.", "r²SCAN relaxation, in which at least one calculation stopped for want of memory, 20 runs: 189 to 526 s each on 8 vCPUs (AMD EPYC, AMD EPYC 9755, Intel Xeon).", "r²SCAN relaxation, 13 runs (176 to 177 atoms): 242 to 2,357 s each on 16 vCPUs (AMD EPYC, Intel Xeon).", "r²SCAN relaxation, 16 runs (176 to 433 atoms): 23 to 203 s each on one H100.", "r²SCAN single point, with a search for lower electronic states, in the DFT code, 6 runs (129 to 433 atoms): 38 to 251 s each on one H100.", "PBEsol single point, with a search for lower electronic states, in the DFT code, 3 runs (177 atoms): 31 to 71 s each on one H100.", "RPBE single point, with a search for lower electronic states, in the DFT code, 4 runs (176 to 177 atoms): 33 to 102 s each on one H100.", "r²SCAN relaxation (176 atoms): 93 s on one H200."]}